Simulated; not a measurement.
{"formula": "Mg4Pd2Pt", "space_group": "R-3m", "property": "optical response and colour of a metal", "method": {"name": "r²SCAN", "program": "dft", "known_error": "In our tests on 21 metals, its reflectance near 633 nm missed the measured one by 4 percentage points in the median, but by 19 to 28 in copper, TiN and AuAl₂, and in an earlier test by 38 in VN."}, "notes": ["The spectrum is that of independent particles, without local fields or spin–orbit coupling. The free electrons' damping isn't calculated, but taken as 0.1 eV. The transitions between bands are smeared by 0.1 eV, and their lifetimes, which would smooth peaks and dips, are left out.", "A reflectance is a flat surface's at normal incidence, and the colour is that of its mirror reflection in daylight. They and ε are means over polarisations. The film is free-standing and has that mean ε, and the sunlight is AM1.5G. The sphere is far smaller than the wavelength, and a value for a range is a mean over photon energy.", "The lowest plasmon is taken as the first energy at which ε₁ rises through zero with an ε₂ under 2, or under 5 if that zero is sharp. The strongest peak of energy loss can lie far higher. Over 8 eV ε₁ often grazes zero, so the plasmon can be many eV wide, and another zero could have counted. Its energy hasn't been tested against measurement."], "structure": {"cell": {"a": 4.466, "c": 21.397}, "sites": [["Mg", "6c", 0, 0, 0.1276], ["Mg", "6c", 0, 0, 0.3797], ["Pd", "6c", 0, 0, 0.2542], ["Pt", "3a", 0, 0, 0]], "relaxed_in": "r²SCAN", "starting_structure": "a calculated one from the Alexandria database"}, "values": {"unscreened_plasma_energy_of_free_electrons_eV": 5.87, "least_unscreened_plasma_energy_over_polarisations_eV": 5.8, "polarisation_of_plasmon_and_onset": "none, as they are those of the mean ε", "lowest_plasmon_eV": 14.0, "interband_onset_eV": null, "reflectance_percent": {"450 nm": 60, "550 nm": 64, "633 nm": 69, "650 nm": 71}, "permittivity_at_633_nm": {"ε1": -11, "ε2": 11}, "interband_ε2": {"0.5 eV": 81, "0.75 eV": 55, "1 eV": 31, "1.25 eV": 20, "1.5 eV": 15, "2 eV": 10, "3 eV": 6.8, "5 eV": 3.4}, "plasmonic_quality_−ε1/ε2_at_633_nm": 1.0, "colour_CIELAB": {"L*": 84, "a*": 1, "b*": 4, "C*": 4}, "sunlight_absorbed_by_an_opaque_piece_percent": 27, "daylight_through_a_10_nm_film_percent": 35, "width_of_hyperbolic_range_eV": 0.0, "absorption_of_a_small_sphere_in_water_um2_per_um3": {"400 to 700 nm": 26, "700 to 1350 nm": 3.6}, "mean_interband_ε2_from_800_to_2500_nm": 38}, "ground_state": {"method": "r²SCAN", "program": "dft", "energy_above_hull_meV_per_atom": 80, "magnetic_order": "none"}, "notes_on_the_results": {"notes": ["The free electrons' plasma energy is 5.87 eV (5.9 across c and 5.8 along c). The mean ε₁ first rises through zero at 7.36 eV, but with an ε₂ of 2.1 that is too damped to count as a plasmon. With such a loss a zero counts only if its width is under a fifth of its energy, and this one's width is 4.87 eV. The lowest zero that is sharp, or has little loss, is the plasmon at 14.00 eV. By axis, the lowest plasmons are: 7.38 eV across c and 7.98 eV (a zero at 6.70 eV is too damped) along c.", "The mean ε₂ of the transitions between bands is already over 1 at 0.3 eV, the lowest energy that is looked at, so no onset is given. A clear window, in which it stays under 1 just above the plasmon, is looked for only where the plasmon lies under 5 eV.", "The absorption of a small sphere of it in water has no strong, clear peak between 0.5 and 5 eV, but rises to 119 μm² per μm³ by 5 eV. The sphere's plasmon needs ε₁ near −3.5 and a small ε₂.", "From 6.70 eV to 7.38 eV, ε₁ is negative for one polarisation and positive for another, and that is the widest of several such stretches. But to count as hyperbolic it has to be larger in size than ε₂ in both, and no such range is 0.05 eV wide. Within that stretch it comes nearest at 6.96 eV, where ε is −0.35 + 2.3i across c and 0.18 + 2.3i along c."]}, "run_times": {"this_property": ["r²SCAN single point with independent-particle optics (7 atoms, 500 k-points, 101 bands, k·p interpolation between the k-points): 57 s on 4 vCPUs (AMD EPYC)."]}}